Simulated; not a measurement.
{"formula": "V5O12", "space_group": "P1", "property": "a calculation that gave no result", "of": {"calculation": "magnetocrystalline anisotropy", "settings": {"functional": "r2SCAN", "self-consistent": false}}, "method": {"name": "magnetocrystalline anisotropy, for the crystal as relaxed in r²SCAN+U (U = 1 eV on V)", "program": "dft"}, "notes": ["The remaining notes are on the crystal's structure and ground state.", "r²SCAN+U can choose the wrong magnetic order, or give one to a crystal that really has none.", "A U can give moments to a compound with one d electron that really has none, as it does the metal SrVO₃, and VO₂, whose ions really pair."], "caution": "The crystal's structure or ground state is in some doubt; see the notes after the results.", "structure": {"cell": {"a": 4.881, "b": 5.249, "c": 7.34, "alpha": 97.12, "beta": 90.06, "gamma": 91.31}, "sites": [["V", "1a", 0, 0, 0], ["V", "1a", 0.0229, 0.4287, 0.2923], ["V", "1a", 0.479, 0.9026, 0.7592], ["V", "1a", 0.5374, 0.8991, 0.293], ["V", "1a", 0.9678, 0.4048, 0.7535], ["O", "1a", 0.106, 0.3676, 0.5431], ["O", "1a", 0.1688, 0.7081, 0.8604], ["O", "1a", 0.1849, 0.0233, 0.1988], ["O", "1a", 0.3008, 0.1649, 0.8542], ["O", "1a", 0.3223, 0.5507, 0.2442], ["O", "1a", 0.3928, 0.8805, 0.5426], ["O", "1a", 0.6821, 0.8615, 0.037], ["O", "1a", 0.6824, 0.5531, 0.7288], ["O", "1a", 0.6885, 0.1776, 0.3459], ["O", "1a", 0.8132, 0.0619, 0.7523], ["O", "1a", 0.831, 0.6831, 0.3445], ["O", "1a", 0.9073, 0.3363, 0.046]], "relaxed_in": "r²SCAN+U (U = 1 eV on V)", "starting_structure": "a calculated one from the Alexandria database"}, "ground_state": {"method": "r²SCAN+U", "program": "dft", "energy_above_hull_meV_per_atom": 67, "magnetic_order": "ferromagnetic", "kind_of_order_is_decided_in_this_method": false}, "notes_on_the_results": {"notes": ["The anisotropy is not settled, since second variation couldn't be solved, and self-consistent runs alone aren't made for an order of so low a symmetry. The finest k-mesh has 80 points, with a smearing of 0.05 eV.", "The remaining notes are on the crystal's structure and ground state.", "Another structure of this formula, one from the Materials Project in space group P2_1/c, lies 39 meV per atom below the crystal.", "The magnetic order is undecided, since the lowest states are too close to rank with confidence.", "The gap depends on the order: in r²SCAN+U and on the same k-points, another state, with opposed spins and no net moment, has a gap that is 0.10 eV wider."]}, "run_times": {"this_calculation": ["r²SCAN single point with force-theorem magnetic anisotropy, stopped by an error (17 atoms, 60 k-points, spin-polarised): 59 s on 16 vCPUs (AMD EPYC).", "r²SCAN single point, 2 runs (17 atoms, spin-polarised): 27 s (60 k-points) and 28 s (80 k-points) on 16 vCPUs (AMD EPYC).", "pymatgen, Ewald sums of magnetic dipoles: 1 s on 4 vCPUs (Intel Xeon).", "Together these used 30 vCPU-minutes."]}}